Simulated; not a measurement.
{"formula": "TaO2", "space_group": "Pbca", "property": "electric field gradients and quadrupole couplings", "method": {"name": "r²SCAN", "program": "dft", "known_error": "In our tests on 74 crystals, 83 quadrupole couplings of various elements lay typically 10% from the measured ones, and within 25% four times in five, though small ones can be far off."}, "notes": ["The gradients are for atoms at rest. Vzz is the tensor's principal value of largest size. A coupling is the size of eQVzz/h, for the isotope's tabulated quadrupole moment Q (Stone, IAEA, INDC(NDS)-0833, 2021). A site's number counts its element's sites in the structure's order.", "Spin–orbit coupling is left out, which can move the gradients at and beside Ta. In our tests it moved some heavy elements' by next to nothing, and Bi's in Bi₂Se₃ by over half."], "caution": "Some of these results are doubtful; see the notes after them.", "structure": {"cell": {"a": 5.293, "b": 9.224, "c": 5.696}, "sites": [["Ta", "8c", 0.0934, 0.1207, 0.111], ["O", "8c", 0.0707, 0.7417, 0.1083], ["O", "8c", 0.2543, 0.5027, 0.3606]], "relaxed_in": "r²SCAN", "starting_structure": "a guess, made by putting other elements into another crystal's structure, and relaxing or resizing it with learned potentials"}, "values": {"sites": {"Ta": {"Vzz_1e21_V_per_m2": -12.2, "asymmetry": 0.56, "isotope": "181Ta", "quadrupole_coupling_size_MHz": 931, "highest_NQR_line_MHz": 193}, "O1": {"Vzz_1e21_V_per_m2": -3.69, "asymmetry": 0.2, "Vzz_axis": "at 85° to its shortest bond (to Ta)", "isotope": "17O", "quadrupole_coupling_size_MHz": 2.29, "highest_NQR_line_MHz": 0.681}, "O2": {"Vzz_1e21_V_per_m2": -2.99, "asymmetry": 0.88, "Vzz_axis": "at 86° to its shortest bond (to Ta)", "isotope": "17O", "quadrupole_coupling_size_MHz": 1.85, "highest_NQR_line_MHz": 0.5}}}, "ground_state": {"method": "r²SCAN", "program": "dft", "energy_above_hull_meV_per_atom": 50, "magnetic_order": "none"}, "notes_on_the_results": {"notes": ["By Löwdin's projections, O1's p orbital along the axis of Vzz holds 1.72 electrons, and the two across it 1.64 each on average; O2's p orbital along the axis of Vzz holds 1.68 electrons, and the two across it 1.61 each on average. These counts move charge from anions to cations, so they compare only between sites with like neighbours, and to about 0.03 electron. In our tests an imbalance of under 0.2 electron followed the gradient poorly.", "At Ta, a coarser mesh of k-points may change the gradient by up to a quarter, or by 0.04 × 10²¹ V/m² where it is small.", "Where the asymmetry is near 1, Vzz's sign and axis say little.", "The remaining notes are on the crystal's structure and ground state.", "Another structure of this formula, in space group I4_1/a, lies 11 meV per atom below the crystal.", "The ground state's bands, in r²SCAN, touch or overlap only slightly, and that functional can close a real gap.", "Spin–orbit coupling takes the ground state's density of states at the Fermi level from 0.05 to 0.01 per eV per atom."]}, "run_times": {"this_property": ["r²SCAN single point with electric field gradients, 2 runs (24 atoms): 11 s (336 k-points) and 13 s (640 k-points) on 16 vCPUs (AMD EPYC).", "r²SCAN single point (24 atoms, 336 k-points): 18 s on 16 vCPUs (AMD EPYC).", "Together these used 11 vCPU-minutes."]}}